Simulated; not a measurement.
{"formula": "NaZnSiO3(OH)", "space_group": "P2_12_12_1", "property": "refractive index and optical absorption", "method": {"name": "r²SCAN by independent particles, moved to HSE06's gap, without excitons, local fields, phonons or spin–orbit coupling", "program": "dft", "known_error": "In our tests on 54 crystals with direct gaps over 1.2 eV, it missed the refractive index measured below the gap by 3% on average, while Abbe numbers were about a quarter too high, and absorption near the edge was often only half the measured."}, "notes": ["The remaining notes are on the crystal's structure and ground state.", "The gap in r²SCAN is typically 20 to 30% too narrow, by our tests."], "structure": {"cell": {"a": 5.143, "b": 7.648, "c": 9.359}, "sites": [["Na", "4a", 0.0263, 0.2085, 0.3342], ["Zn", "4a", 0.0224, 0.1102, 0.9897], ["H", "4a", 0.0252, 0.2815, 0.6232], ["Si", "4a", 0.0111, 0.4853, 0.8386], ["O", "4a", 0.0815, 0.9625, 0.8263], ["O", "4a", 0.107, 0.1683, 0.5912], ["O", "4a", 0.1321, 0.832, 0.5691], ["O", "4a", 0.1752, 0.5187, 0.3501]], "relaxed_in": "r²SCAN", "starting_structure": "a calculated one from the Materials Project"}, "values": {"refractive_index_at_long_wavelengths": 1.58, "electronic_permittivity": 2.51, "refractive_index_at_589_nm": 1.6, "refractive_index_at_589_nm_by_polarisation": {"along a": 1.59, "along b": 1.61, "along c": 1.6}, "birefringence_at_long_wavelengths": 0.015, "birefringence_at_589_nm": 0.016, "abbe_number": 61, "onset_of_direct_absorption_at_1_per_μm_eV": 5.88, "onset_above_band_gap_eV": 0.5, "onset_of_direct_absorption_at_10_per_μm_eV": 6.72, "direct_absorption_at_589_nm_per_μm": 0, "efficiency_of_an_ideal_solar_cell_0.5_μm_thick_by_direct_absorption_percent": 0.0}, "ground_state": {"method": "r²SCAN", "program": "dft", "energy_above_hull_meV_per_atom": 0, "magnetic_order": "none"}, "notes_on_the_results": {"notes": ["Every transition is moved up by 1.28 eV, which makes the least direct gap 5.38 eV, as in HSE06. That is also its band gap.", "The transition across r²SCAN's least direct gap, at Γ, is weak: its Kane energy 2|p|²/m is 0.30 eV, as a mean over polarisations (0.00 along a, 0.00 along b and 0.91 along c). The first transition at that point whose mean Kane energy is 1 eV or more lies 0.65 eV higher.", "Direct absorption that is under 1 per μm, but can still matter in a thick piece, begins at the least direct gap of 5.38 eV.", "Some polarisation reaches 1 per μm at 5.53 eV, and at 5.99 eV all of them do, a spread of 0.46 eV. By axis, it is first reached at 5.86 eV along a, 5.99 eV along b and 5.53 eV along c.", "The onsets share the error of HSE06's gap. In our tests on crystals other than halides to which it gave 4 to 6 eV, HSE06 missed 14 measured band gaps by 0.4 eV on average, nearly always too narrow, and 28 edges of absorption by as much, either way."]}, "run_times": {"this_property": ["HSE06 single point with band energies (32 atoms, 18 k-points, bands at 6 k-points): 43 s on 16 vCPUs (AMD EPYC).", "r²SCAN single point with independent-particle optics, 2 runs (32 atoms, 54 k-points): 64 s (1 k-point for the optics, 52 empty bands) and 15 min (85 empty bands) on 4 vCPUs (AMD EPYC).", "Together these used 77 vCPU-minutes."]}}